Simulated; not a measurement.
{"formula": "Zr2IrPt3Si4", "space_group": "P-4m2", "property": "relaxed structure and formation energy", "method": {"name": "r²SCAN", "program": "dft", "known_error": "On alloys and other crystals with few anions or none in our tests, it missed measured formation enthalpies by 0.05 eV per atom and volumes by 1.5% on average. Its competing phases and elements may have used any of our builds. Put on one zero, their energies agreed within 0.13 meV per atom in nine of ten, but about one magnetic run in fifty ended in another state."}, "notes": ["A learned potential took the relaxation's first steps, and DFT finished it. No distortion of lower symmetry was looked for, except any that an order of spins or orbitals brings, so the crystal may be unstable against one.", "The values with spin–orbit coupling rest on a further run, with no atom moved. All the others leave it out.", "The hull is built from a list of measured and predicted phases of these elements, in the same method. Most of those were relaxed by a learned potential and then loosely by DFT, which in a few left the potential's cell as it was.", "In our tests the cohesive energies of 22 transition metals missed by 0.4 eV per atom on average, and a compound carries its elements' errors in proportion.", "The states at the Fermi level are averaged over about 0.1 eV.", "A label such as Pt1 counts that element's sites, in the structure's order.", "The formation energy is relative to ω-Zr (lower in r²SCAN than its usual form), fcc Ir, fcc Pt and diamond Si.", "Our list of phases has no other structure of this formula, so none was compared."], "values": {"formation_energy_eV_per_atom": -1.013, "energy_above_hull_meV_per_atom": 40, "cohesive_energy_eV_per_atom": 6.43, "band_gap_eV": 0.0, "states_at_fermi_level_per_eV_per_atom": 0.16, "unenhanced_sommerfeld_coefficient_mJ_per_K2_per_mol_of_atoms": 0.38, "density_g_per_cm3": 11.15, "volume_Å3_per_atom": 15.96, "magnetic_order": "none", "formation_energy_with_spin_orbit_eV_per_atom": -1.005, "band_gap_with_spin_orbit_eV": 0.0, "states_at_fermi_level_with_spin_orbit_per_eV_per_atom": 0.16, "dimensions_of_bonding": 3, "is_polar": false, "nearest_neighbours_Å": {"Pt–Si": 2.35, "Ir–Si": 2.45, "Zr–Si": 2.88}, "neighbours": {"Zr": "8 Si (4 at 2.88 and 4 at 3.52 Å), 2 Ir at 3.07 Å and 6 Pt (2 at 3.07 and 4 at 3.11 Å)", "Ir": "4 Si at 2.45 Å, 4 Pt at 2.74 Å and 4 Zr at 3.07 Å [cuboctahedron]", "Pt1": "4 Si at 2.45 Å, 4 Ir at 2.74 Å and 4 Zr at 3.07 Å [cuboctahedron]", "Pt2": "5 Si (1 at 2.35 and 4 at 2.43 Å) and 4 Zr at 3.11 Å", "Si1 and Si2": "4 Pt at 2.43 Å, 4 Si at 2.74 Å and 4 Zr at 3.52 Å", "Si3": "3 Pt (1 at 2.35 and 2 at 2.45 Å), 2 Ir at 2.45 Å and 4 Zr at 2.88 Å"}, "shortest_distances_of_other_pairs_Å": {"Zr–Zr": 3.88, "Ir–Ir": 3.88, "Pt–Pt": 3.88}, "lowest_mixture_of_other_formulas": [{"formula": "ZrPtSi", "space_group": "Pnma", "share_of_atoms": 0.6, "formation_energy_eV_per_atom": -1.236, "structure_is_from": "the Materials Project"}, {"formula": "IrPtSi2", "space_group": "Pmc2_1", "share_of_atoms": 0.4, "formation_energy_eV_per_atom": -0.778, "structure_is_from": "OQMD"}], "energy_above_that_mixture_meV_per_atom": 40}, "structure": {"cell": {"a": 3.878, "c": 10.614}, "sites": [["Zr", "2g", 0, 0.5, 0.2237], ["Ir", "1a", 0, 0, 0], ["Pt", "1b", 0.5, 0.5, 0], ["Pt", "2g", 0, 0.5, 0.6383], ["Si", "1c", 0.5, 0.5, 0.5], ["Si", "1d", 0, 0, 0.5], ["Si", "2g", 0, 0.5, 0.8595]], "relaxed_in": "r²SCAN", "before_relaxation": {"source": "a calculated one from the Alexandria database", "space_group": "P-4m2", "cell": {"a": 3.897, "c": 10.692}, "sites": [["Zr", "2g", 0, 0.5, 0.2239], ["Ir", "1a", 0, 0, 0], ["Pt", "1b", 0.5, 0.5, 0], ["Pt", "2g", 0, 0.5, 0.6385], ["Si", "1c", 0.5, 0.5, 0.5], ["Si", "1d", 0, 0, 0.5], ["Si", "2g", 0, 0.5, 0.8593]]}}, "notes_on_the_results": {"notes": ["No lower state came from starting with parallel spins."]}, "run_times": {"relaxation_and_ground_state": ["The learned potential PET-MAD, first guess at the structure, which DFT may not use (10 atoms): 14 s on 4 vCPUs (AMD EPYC).", "r²SCAN single point, 5 runs (10 atoms): from 10 s (196 k-points, light settings) to 21 s (196 k-points, spin-polarised, light settings) on 4 vCPUs (AMD EPYC), summing to 79 s.", "r²SCAN relaxation (10 atoms, 256 k-points, 6 steps): 15 s on 16 vCPUs (AMD EPYC).", "r²SCAN single point with band energies (10 atoms, 294 k-points, bands at 149 k-points): 14 s on 16 vCPUs (AMD EPYC).", "r²SCAN single point with density of states (10 atoms, 128 k-points, 1,024-point k-mesh for the density of states): 26 s on 4 vCPUs (AMD EPYC).", "r²SCAN+SOC single point with density of states (10 atoms, 128 k-points, 1,024-point k-mesh for the density of states): 24 s on 16 vCPUs (AMD EPYC).", "Together these used 22 vCPU-minutes."]}}